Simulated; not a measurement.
{"formula": "Ba7Rh2Ag2", "space_group": "P-1", "property": "relaxed structure and formation energy", "method": {"name": "r²SCAN", "program": "dft", "known_error": "On alloys and other crystals with few anions or none in our tests, it missed measured formation enthalpies by 0.05 eV per atom and volumes by 1.5% on average. Its competing phases and elements may have used any of our builds. Put on one zero, their energies agreed within 0.13 meV per atom in nine of ten, but about one magnetic run in fifty ended in another state."}, "notes": ["The hull is built from a list of measured and predicted phases of these elements, in the same method. Most of those were relaxed by a learned potential and then loosely by DFT, which in a few left the potential's cell as it was.", "In our tests the cohesive energies of 22 transition metals missed by 0.4 eV per atom on average, and a compound carries its elements' errors in proportion.", "The states at the Fermi level are averaged over about 0.1 eV.", "A label such as Ba1 counts that element's sites, in the structure's order.", "The formation energy is relative to bcc Ba, fcc Rh and fcc Ag.", "Our list of phases has no other structure of this formula, so none was compared."], "structure": {"cell": {"a": 7.713, "b": 7.754, "c": 7.818, "alpha": 101.83, "beta": 94.47, "gamma": 109.77}, "sites": [["Ba", "1a", 0, 0, 0], ["Ba", "2i", 0.0238, 0.6116, 0.2651], ["Ba", "2i", 0.427, 0.9593, 0.7417], ["Ba", "2i", 0.4785, 0.4949, 0.2369], ["Rh", "2i", 0.2967, 0.6994, 0.9982], ["Ag", "2i", 0.167, 0.124, 0.4514]], "relaxed_in": "r²SCAN", "before_relaxation": {"source": "a calculated one from the Alexandria database", "space_group": "P-1", "cell": {"a": 7.727, "b": 7.778, "c": 7.931, "alpha": 101.86, "beta": 95.59, "gamma": 108.12}, "sites": [["Ba", "1a", 0, 0, 0], ["Ba", "2i", 0.0217, 0.6112, 0.2672], ["Ba", "2i", 0.4215, 0.9608, 0.7378], ["Ba", "2i", 0.4724, 0.4891, 0.2336], ["Rh", "2i", 0.2917, 0.7043, 0.9974], ["Ag", "2i", 0.1717, 0.1301, 0.4472]]}}, "values": {"formation_energy_eV_per_atom": -0.192, "energy_above_hull_meV_per_atom": 50, "cohesive_energy_eV_per_atom": 3.0, "band_gap_eV": 0.0, "states_at_fermi_level_per_eV_per_atom": 0.55, "unenhanced_sommerfeld_coefficient_mJ_per_K2_per_mol_of_atoms": 1.29, "density_g_per_cm3": 5.4, "volume_Å3_per_atom": 38.65, "magnetic_order": "none", "dimensions_of_bonding": 3, "is_polar": false, "nearest_neighbours_Å": {"Ag–Ag": 2.91, "Ba–Rh": 3.0, "Ba–Ag": 3.46}, "neighbours": {"Ba1": "2 Ag at 3.48 Å, 2 Rh at 3.78 Å and 6 Ba (2 at 4.03, 2 at 4.06 and 2 at 4.27 Å)", "Ba2": "2 Rh at 3.05 and 3.09 Å (97° apart), 2 Ag at 3.46 and 3.68 Å and 4 Ba at 3.92 to 4.09 Å", "Ba3": "2 Rh at 3.00 and 3.11 Å (99° apart), 2 Ag at 3.61 and 3.77 Å and 5 Ba at 3.86 to 4.14 Å", "Ba4": "2 Rh at 3.13 and 3.21 Å (107° apart), 2 Ag at 3.56 and 3.85 Å and 7 Ba at 3.76 to 4.27 Å", "Rh": "7 Ba (6 at 3.00 to 3.21 and 1 at 3.78 Å)", "Ag": "1 Ag at 2.91 Å and 7 Ba at 3.46 to 3.85 Å"}, "lowest_mixture_of_other_formulas": [{"formula": "Ba3Rh", "space_group": "C2/m", "share_of_atoms": 0.727, "formation_energy_eV_per_atom": -0.224, "structure_is_by_analogy": true}, {"formula": "BaAg2", "space_group": "P6/mmm", "share_of_atoms": 0.273, "formation_energy_eV_per_atom": -0.291, "structure_is_from": "the Materials Project"}], "energy_above_that_mixture_meV_per_atom": 50}, "notes_on_the_results": {"notes": ["DFT reaches this structure both by itself and after a learned potential has taken the relaxation's first steps. No distortion of lower symmetry was looked for, except any that an order of spins or orbitals brings, so the crystal may be unstable against one.", "The BaAg₂ in the mixture lies 7 meV per atom below a measured form, which is in space group Imma (COD 2009180).", "No lower state came from starting with parallel spins."]}, "run_times": {"relaxation_and_ground_state": ["The learned potential PET-MAD, first guess at the structure, which DFT may not use (11 atoms): 10 s on 4 vCPUs (AMD EPYC).", "r²SCAN single point, 2 runs (11 atoms, 3×3×3 k-mesh, spin-polarised): 98 s to 3.0 min each on 4 vCPUs (Intel Xeon).", "r²SCAN single point, 3 runs (11 atoms, 96 k-points, light settings): from 18 s to 56 s (spin-polarised) on 16 vCPUs (Intel Xeon), summing to 1.9 min.", "r²SCAN relaxation, 4 runs (11 atoms): from 22 s (36 k-points, 4 steps) to 61 s (120 k-points, 8 steps) on 16 vCPUs (Intel Xeon), summing to 2.9 min.", "r²SCAN single point with band energies (11 atoms, 120 k-points, bands at 329 k-points): 38 s on 16 vCPUs (Intel Xeon).", "Together these used 1.8 vCPU-hours."]}}